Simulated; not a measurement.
{"property": "binding of a point defect to a dislocation", "host": "Ge", "host_structure": "diamond-cubic", "dislocation": "30° Shockley partial", "burgers_vector": "1/6⟨112⟩, 2.32 Å long", "line": "⟨110⟩", "glide_plane": "{111}", "form": "glide set, with its core atoms paired along the line", "defect": "Al in place of Ge", "series": ["Substitutes for Ge, and its vacancy, at the 30° Shockley partial in Ge, by defect", "Al in place of Ge at the dislocations of Ge, by dislocation", "Substitutional Al at the 30° Shockley partial in diamond-cubic elements, by host"], "definition": "The defect's energy in the perfect crystal less that at its best place found at the core, each over the same cell without it, so that a positive value means attraction. The defect is defined by the atoms added and removed, and may take any shape. The main value has the Fermi level at the middle of each method's own gap, and on each side the charge that HSE06 makes stable there, among those found. The cores' own bands keep their filling.", "cell": "A periodic cell of 576 atoms, 16.1 Å long along the line, has two straight dislocations of opposite sign, joined by a ribbon of intrinsic stacking fault. Each lies 19 Å from the nearest other, and the cell was strained to cancel its mean stress, except along the line. One dislocation takes the defect.", "method": "Plane-wave PAW DFT in our DFT code, at 0 K, with no vibrations or spin–orbit coupling. Every run has a cutoff of 330 eV (the middle of its fade, and below the program's default for many elements), with our DFT code's larger frozen core for Ge, and Gaussian smearing of 0.01 eV. r²SCAN relaxed the structures, at its own lattice. The values in HSE06 and a dielectric-dependent r²SCAN hybrid (5.6% exact exchange, which is 1/ε∞ in r²SCAN) are single points on those. Each supercell's energy follows our DFT code's search for lower electronic states, magnetic ones included. The reference is a perfect supercell of 576 atoms with the same length along the line. Forces are under 0.02 eV/Å, at the k-point (¼, ¼, ¼). Charged cells have Kumagai and Oba's correction, with r²SCAN's static permittivity (a mean of 17.7), and the two cells are aligned by the potential at the atoms farthest from the cores. A charge counts only where our own test finds its carriers bound to the defect, and not spread through the cell or along a core. A carrier that only a hybrid's own relaxation would trap is missed.", "search": "At the core the learned potential PET-MAD made 79 relaxations, from unlike sites and from random leaps. At each charge of the main search another learned potential relaxed 59 starts. DFT relaxed 14 structures: the lowest of those and some sites picked for their strain or bonding, and at other charges its own lowest and some with a bond opened. The perfect crystal was searched likewise, with 3 in DFT.", "known_errors": "This kind of calculation missed its small check against measurements. In Si, r²SCAN binds neutral O 44% and neutral B 90% more strongly than measured, and neutral Au 53% more weakly, though measurements average over sites. A weaker check of sites, mostly against images of nitride alloys, passed with 9 of 10: in eight cases in GaN, AlN and diamond (four from one experiment) r²SCAN puts the solute on the observed side of the core, as its size alone would, and in GaN it picks the dislocation that gathers more Al, but not the one that gathers more Mg. Binding energies in other hosts, and the charge levels, are unchecked. In 15 repeats, a cell with 1.8 times the atoms changed r²SCAN's binding by 0.025 eV (3%) on average, and by up to 0.08 eV (20%) for a charged dopant in GaAs. In 5, a longer line changed it by 0.016 eV (1%) on average. In 29 random cases, two searches from different seeds, one twice as wide and neither with exchanges of atoms, gave main values within 0.05 eV in 25. For a vacancy and an interstitial in SiC they differed by 0.6 and 0.7 eV (19 and 66%). In 6 cases the energy at some charge differed by over 0.1 eV, so the other charges and the levels are less sure. On 67 bindings in 14 semiconductors, r²SCAN in VASP differed by 0.024 eV (2%) on average, and at most by 0.18 eV (43%), for Cu in InP. That leaves out five in which VASP ended in another spin state, and those in which it gave no value. In 58 tests of r²SCAN, PBEsol and RPBE on small cells, these settings gave forces within 0.5% of those at 600 eV with the default cores.", "doubts": ["Some of these results are doubtful; see the notes after them."], "charge": {"at_the_core": -1, "in_the_perfect_crystal": -1}, "binding_energy_eV": {"r²SCAN": 0.22, "HSE06": 0.24, "dielectric-dependent r²SCAN hybrid": 0.23}, "agreement": "All find attraction. They span 0.02 eV, or 9% of their mean size.", "second_code": {"about": "r²SCAN single points on the same structures and k-points, in VASP at 520 eV with its own PAW files and from the same starting moments, with the charge −1 on both sides.", "binding_eV": {"VASP": 0.22, "our DFT code": 0.22}}, "by_charge": {"+1": {"r²SCAN at the core": "leaves holes in a band", "r²SCAN in the perfect crystal": "leaves holes in a band"}, "0": {"r²SCAN at the core": "leaves holes in a band", "r²SCAN in the perfect crystal": "leaves holes in a band"}, "−1": {"r²SCAN at the core": "4 Ge at 2.43–2.54 Å, 0.0 μB", "r²SCAN in the perfect crystal": "4 Ge at 2.45 Å, 0.0 μB", "binding_eV": {"r²SCAN": 0.22, "HSE06": 0.24}}}, "charge_levels": {"about": "Transitions between the charges that count, in eV above the perfect crystal's valence edge, so with no shallow, hydrogen-like ones. HSE06 has only the charges that r²SCAN makes stable in or near its gap, at the core or in the crystal. The core's are given only within the window in which the clean core stays neutral, as judged by the clean array's bands and by opening a bond to trap two carriers.", "r²SCAN": {"crystal's_gap": 0.34, "in_the_perfect_crystal": "none found", "window": [0.09, 0.23], "at_the_core": "none found", "binding_eV_with_the_Fermi_level_at_the_window's_ends": [0.22, 0.22]}, "HSE06": {"crystal's_gap": 0.77, "in_the_perfect_crystal": "none found", "window": [0.11, 0.61], "at_the_core": "none found", "binding_eV_with_the_Fermi_level_at_the_window's_ends": [0.24, 0.24]}}, "by_place": {"about": "r²SCAN's binding at each unlike place that it relaxed, with the charge −1 there and in the perfect crystal.", "columns": ["x from the core's middle (Å)", "y", "the clean site's volume (% over the crystal's)", "nearest atoms", "binding (eV)"], "rows": [[-0.5, -3.2, 5.8, "4 Ge at 2.43–2.54 Å", 0.22], [-0.5, -3.3, 4.3, "4 Ge at 2.43–2.54 Å", 0.21], [2.1, -0.1, 8.5, "4 Ge at 2.47–2.49 Å", 0.16], [-1.9, 0.0, 8.5, "4 Ge at 2.48–2.49 Å", 0.15], [11.2, -9.2, 0.1, "4 Ge at 2.45 Å", 0.01, "between the dislocations"], [0.1, 1.0, 1.7, "4 Ge at 2.41–2.57 Å", -0.03], [-1.1, 4.2, -4.8, "4 Ge at 2.40–2.45 Å", -0.22]]}, "structures_in_r²SCAN": {"about": "Of the main states. Atoms are given in Å from the guest, with z along the line, and at the core y normal to {111}. The crystal's nearest neighbours are 2.46 Å apart. A Löwdin charge depends on its basis, and suits only a comparison of the two places.", "clean_core": {"period_ang": 8.03, "in_8.03_ang_of_line": {"rings_of_3_4_5_or_7_atoms": {"5": 3}, "atoms_without_their_four_usual_neighbours": {}}, "shortest_and_longest_bonds_ang": {"Ge–Ge": [2.41, 2.57]}, "least_and_greatest_bond_angle_deg": [90, 126]}, "at_the_core": {"ang_from_the_core's_middle": 3.3, "side": "away from the extra half-plane (stretched)", "clean_site's_Voronoi_volume_percent_over_the_crystal's": 5.8, "clean_site's_neighbours": {"Ge": 4}, "electron's_potential_energy_at_the_clean_site_over_the_far_atoms'_eV": -0.11, "nearest_atoms": "4 Ge at 2.43–2.54 Å", "ang_off_its_site": 0.02, "host_atoms_that_moved_over_0.3_bonds": 0, "Lowdin_charge_e": 0.16, "moment_added_to_the_cell_muB": 0.0, "charge_correction_eV": 0.04, "atoms": ["Al 0.00 0.00 0.00", "Ge -1.27 0.75 1.93", "Ge -0.01 -2.49 0.08", "Ge 2.36 0.75 0.46", "Ge -1.25 0.80 -2.06", "Ge 3.55 -0.10 -1.54", "Ge -1.59 3.17 1.58", "Ge -0.02 0.00 -4.00", "Ge -0.01 0.00 4.01", "Ge 1.15 -3.39 -1.87", "Ge -3.59 -0.08 1.88", "Ge -2.33 -3.37 -0.02", "Ge 1.16 -3.38 2.11", "Ge -3.57 -0.07 -2.17", "Ge 2.61 3.18 0.92", "Ge 3.58 -0.11 2.42", "Ge -1.44 3.20 -2.58", "Ge 2.39 0.71 -3.58"]}, "in_the_perfect_crystal": {"nearest_atoms": "4 Ge at 2.45 Å", "ang_off_its_site": 0.0, "host_atoms_that_moved_over_0.3_bonds": 0, "Lowdin_charge_e": 0.14, "moment_added_to_the_cell_muB": 0.0, "charge_correction_eV": 0.04, "atoms": ["Al 0.00 0.00 0.00", "Ge 1.16 -0.82 2.00", "Ge 1.16 -0.82 -2.00", "Ge 0.00 2.45 0.00", "Ge -2.31 -0.82 0.00", "Ge 0.02 -0.01 4.01", "Ge 0.02 -0.01 -4.01", "Ge 1.17 -3.27 2.02", "Ge -3.49 -0.01 1.99", "Ge -2.34 -3.27 0.00", "Ge -1.15 3.29 1.99", "Ge 3.47 -0.01 2.02", "Ge 1.17 -3.27 -2.03", "Ge 2.30 3.29 0.00", "Ge -3.49 -0.01 -1.99", "Ge 3.47 -0.01 -2.03", "Ge -1.15 3.29 -1.99"]}}, "notes_on_the_results": {"doubts": ["Our DFT code warned of gap_may_close in HSE06 and the dielectric-dependent r²SCAN hybrid."]}, "run_times": ["r²SCAN relaxation of the host alone in the dipole's cell, with a search for lower electronic states, in our DFT code (576 atoms): 397 s on 32 vCPUs (AMD EPYC).", "a search of a defect's sites and shapes, with the learned potential PET-MAD, 2 runs (576 atoms): 143 to 219 s each on 16 vCPUs (AMD EPYC).", "r²SCAN relaxation of the defect in the dipole's cell, with a search for lower electronic states, in our DFT code, 14 runs (576 atoms): 28 to 55 s each on one H100.", "relaxations with a learned potential, and not DFT, 6 runs (576 atoms): 4 to 9 s each on one shared H100.", "HSE06 single point of the defect in the dipole's cell, with a search for lower electronic states, in our DFT code (576 atoms): 51 s on one H100.", "HSE06 single point of the host alone in the dipole's cell, with a search for lower electronic states, in our DFT code (576 atoms): 48 s on one H200.", "r²SCAN relaxation of carriers that the clean core traps, in the dipole's cell, with a search for lower electronic states, in our DFT code, 2 runs (576 atoms): 408 to 462 s each on 32 vCPUs (AMD EPYC).", "dielectric-dependent r²SCAN hybrid single point of the defect in the dipole's cell, with a search for lower electronic states, in our DFT code (576 atoms): 67 s on one H100.", "dielectric-dependent r²SCAN hybrid single point of the host alone in the dipole's cell, with a search for lower electronic states, in our DFT code (576 atoms): 66 s on one H200.", "r²SCAN relaxation of the host alone in the perfect supercell, with a search for lower electronic states, in our DFT code (576 atoms): 359 s on 32 vCPUs (AMD EPYC).", "r²SCAN relaxation of the defect in the perfect supercell, with a search for lower electronic states, in our DFT code, 3 runs (576 atoms): 29 to 37 s each on one H100.", "HSE06 single point of the defect in the perfect supercell, with a search for lower electronic states, in our DFT code (576 atoms): 50 s on one H100.", "HSE06 single point of the host alone in the perfect supercell, with a search for lower electronic states, in our DFT code (576 atoms): 46 s on one H200.", "dielectric-dependent r²SCAN hybrid single point of the defect in the perfect supercell, with a search for lower electronic states, in our DFT code (576 atoms): 68 s on one H100.", "dielectric-dependent r²SCAN hybrid single point of the host alone in the perfect supercell, with a search for lower electronic states, in our DFT code (576 atoms): 62 s on one H200."]}